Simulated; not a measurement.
{"material": "amorphous Ti₀.₇Ta₀.₃O₁.₅₆N₀.₃₉ on GaSb", "family": "amorphous insulators on silicon, germanium and other cubic channels", "design": {"channel": "GaSb", "host": "Ti", "guest": "Ta", "share": 0.3, "nitrogen": 0.2}, "what": "one cell of amorphous Ti₀.₇Ta₀.₃O₁.₅₆N₀.₃₉", "formula": "Ta11Ti26N15O57", "method": "Quenched from the melt with the learned potential PET-MAD, which also gave the vibrations, and relaxed with its cell in r²SCAN (our DFT code). The gap with vibrations is from one snapshot, so its difference from the gap at rest is noisy. A gap is at Γ. It passes over one filled level for every 20 anions, and up to as many empty ones that are spread over fewer than ten atoms. The number of empty levels that are passed over is 0 in r²SCAN, 0 in HSE06, and in dielectric-dependent PBE0 0 at rest and 1 in the snapshot. So those four gaps may not all end on the same level. With no empty level passed over in each, and the same filled ones, the gaps would be 2.78, 3.70, 3.90 and 3.50 eV. Our DFT code is version 0.2.0, and VASP is version 6.6.1, in our patched build r10. PET-MAD gives forces in two ways, as the gradient of its energy and by a quicker direct prediction, which needn't agree with it. This cell was quenched with the gradient, and the glasses in the method's own check against measurements with the direct forces. The optical permittivity is from r²SCAN in VASP.", "check_against_measurements": {"summary": "This method failed its check, against internal photoemission from one group on 12 channels and photoemission from seven groups on silicon. Between channels, a change in the insulator's conduction edge over the channel's valence edge was 0.68 eV off (root mean square), where 0.5 was allowed and predicting no change gives 0.70. A change of insulator was 0.69 eV off for electrons, against 0.64, and 0.87 for holes, against 0.92. Without silica, both were about twice as far off as predicting no change. Against internal photoemission, the conduction edges of insulators other than silica lay 0.5 eV too low on silicon, on average, and 0.5 eV too high on germanium. Barriers for holes were 0.7 eV too high on average, and Al₂O₃'s and HfO₂'s on silicon 0.9 to 2.3 eV too high. Nine of the alloy channels weren't compared, SiGe among them. The channel's gap, which the barrier for electrons subtracts, is unchecked, as are the density, the permittivity and the bonds.", "properties": {}}, "caveats": ["By our own rule, a cell is partly crystallised if its cations' strongest Bragg peak is over half a perfect crystal's. Glassy ones have 0.15 to 0.4 of it, and some lie between.", "The hybrid's gaps of these glasses can miss those of real films by about 2 eV either way. Silica's is 9.9 eV against a measured 8.9 (Afanas'ev and Stesmans, 2000)."], "quench_ps": 14.4, "partly_crystallised": false, "density_g_cm3": 5.16, "optical_permittivity_zz": 5.491, "gap_ev": {"r2scan": 2.778, "hse06": 3.704, "dielectric_dependent_pbe0": 3.898, "dielectric_dependent_pbe0_with_vibrations": null}, "cations": {"Ta": {"anions_around": 5.909, "median_bond_angstrom": 2.003}, "Ti": {"anions_around": 5.423, "median_bond_angstrom": 1.944}}, "largest_force_left_ev_angstrom": 0.044, "structure_from_learned_potential": {"lattice_angstrom": [[11.208, 0.0, 0.0], [0.0, 11.208, 0.0], [0.0, 0.0, 11.208]], "sites_fractional": [["Ti", 0.7356, 0.4986, 0.055], ["Ta", 0.8174, 0.9901, 0.9541], ["Ti", 0.833, 0.2769, 0.8832], ["O", 0.9802, 0.3285, 0.8079], ["Ta", 0.9954, 0.4746, 0.4305], ["O", 0.0889, 0.628, 0.5296], ["Ta", 0.3866, 0.1518, 0.353], ["O", 0.3233, 0.3344, 0.8387], ["O", 0.4111, 0.7519, 0.3264], ["N", 0.8466, 0.7507, 0.4884], ["O", 0.0902, 0.2344, 0.1328], ["Ti", 0.6978, 0.3604, 0.3188], ["O", 0.7726, 0.4334, 0.7741], ["N", 0.2048, 0.8259, 0.7679], ["O", 0.4578, 0.8692, 0.6823], ["O", 0.6493, 0.3888, 0.1505], ["O", 0.409, 0.5637, 0.4493], ["O", 0.4287, 0.4997, 0.1494], ["Ta", 0.8792, 0.1628, 0.3856], ["Ti", 0.2421, 0.3028, 0.5339], ["Ta", 0.1613, 0.0005, 0.3473], ["Ti", 0.6727, 0.7791, 0.1556], ["N", 0.5384, 0.4164, 0.3474], ["O", 0.8384, 0.5875, 0.9386], ["O", 0.5794, 0.9208, 0.2158], ["N", 0.6883, 0.0636, 0.0515], ["O", 0.5916, 0.1166, 0.6307], ["Ta", 0.4859, 0.594, 0.2968], ["Ti", 0.7567, 0.8992, 0.4446], ["O", 0.0561, 0.4936, 0.9785], ["N", 0.1565, 0.911, 0.4898], ["O", 0.744, 0.28, 0.4654], ["N", 0.319, 0.2845, 0.2446], ["O", 0.0242, 0.7114, 0.0385], ["Ti", 0.7347, 0.0705, 0.6598], ["O", 0.7154, 0.6777, 0.7297], ["Ti", 0.1435, 0.9466, 0.6586], ["O", 0.0591, 0.8444, 0.2989], ["Ti", 0.3418, 0.1899, 0.9012], ["N", 0.6095, 0.534, 0.9515], ["Ti", 0.0071, 0.2136, 0.6746], ["Ti", 0.8459, 0.7799, 0.6688], ["O", 0.162, 0.2685, 0.663], ["O", 0.1256, 0.5159, 0.76], ["O", 0.1622, 0.4083, 0.4328], ["N", 0.9147, 0.1365, 0.9484], ["Ti", 0.1505, 0.3369, 0.2526], ["Ti", 0.441, 0.0274, 0.6416], ["O", 0.4545, 0.0965, 0.8247], ["O", 0.1918, 0.1191, 0.933], ["O", 0.7092, 0.0375, 0.8262], ["O", 0.2118, 0.1594, 0.4207], ["Ti", 0.8048, 0.654, 0.3397], ["O", 0.9698, 0.9385, 0.0425], ["O", 0.8021, 0.4803, 0.3558], ["O", 0.4068, 0.2656, 0.4907], ["O", 0.0084, 0.0844, 0.3168], ["O", 0.8274, 0.0524, 0.5147], ["O", 0.5356, 0.6893, 0.1326], ["N", 0.2899, 0.5632, 0.9489], ["O", 0.3368, 0.419, 0.6188], ["O", 0.7656, 0.6241, 0.161], ["Ti", 0.9723, 0.4925, 0.8501], ["O", 0.8452, 0.3785, 0.0026], ["O", 0.7449, 0.901, 0.6332], ["Ti", 0.7744, 0.3678, 0.6121], ["Ti", 0.6655, 0.0862, 0.2142], ["Ti", 0.112, 0.6866, 0.6941], ["N", 0.9076, 0.4481, 0.5704], ["O", 0.9858, 0.3385, 0.3235], ["O", 0.8211, 0.2182, 0.6959], ["O", 0.6108, 0.4502, 0.6154], ["O", 0.9805, 0.2175, 0.517], ["O", 0.7597, 0.8212, 0.0222], ["Ta", 0.2977, 0.4934, 0.7816], ["Ti", 0.0282, 0.7682, 0.4651], ["Ti", 0.0918, 0.8343, 0.1402], ["Ti", 0.8963, 0.7346, 0.9403], ["O", 0.9653, 0.6625, 0.7886], ["N", 0.5379, 0.1854, 0.2656], ["O", 0.2848, 0.0488, 0.6613], ["O", 0.6327, 0.6444, 0.3493], ["N", 0.0123, 0.8182, 0.6314], ["N", 0.4589, 0.5871, 0.7873], ["O", 0.166, 0.4791, 0.1885], ["O", 0.6045, 0.875, 0.4446], ["O", 0.6639, 0.2641, 0.8847], ["Ti", 0.5873, 0.1379, 0.9306], ["Ta", 0.0664, 0.1016, 0.0383], ["Ta", 0.6325, 0.5453, 0.7773], ["Ti", 0.4762, 0.4299, 0.509], ["N", 0.3301, 0.9977, 0.2922], ["O", 0.7821, 0.2241, 0.2488], ["O", 0.2169, 0.733, 0.1343], ["O", 0.0331, 0.061, 0.7102], ["N", 0.4554, 0.2254, 0.0207], ["O", 0.9744, 0.6225, 0.341], ["Ti", 0.1669, 0.5887, 0.0626], ["Ta", 0.3674, 0.7618, 0.7719], ["O", 0.8703, 0.8651, 0.8331], ["O", 0.1529, 0.9909, 0.1461], ["Ta", 0.468, 0.3259, 0.1667], ["O", 0.7745, 0.0234, 0.3199], ["Ti", 0.4566, 0.6142, 0.9864], ["Ti", 0.4683, 0.8976, 0.3425], ["O", 0.4448, 0.0276, 0.476], ["O", 0.4294, 0.7705, 0.9292], ["O", 0.7808, 0.8098, 0.2806], ["O", 0.2813, 0.6421, 0.6739]]}, "structure_after_r2scan": {"lattice_angstrom": [[11.027, -0.084, 0.013], [-0.084, 11.292, -0.257], [0.013, -0.257, 11.268]], "sites_fractional": [["Ti", 0.7325, 0.4973, 0.0537], ["Ta", 0.8135, 0.9874, 0.9516], ["Ti", 0.8382, 0.2712, 0.8877], ["O", 0.9831, 0.3272, 0.8082], ["Ta", 0.994, 0.4795, 0.4317], ["O", 0.0926, 0.6256, 0.5266], ["Ta", 0.3871, 0.1503, 0.354], ["O", 0.3269, 0.3379, 0.837], ["O", 0.4048, 0.7489, 0.3334], ["N", 0.8491, 0.7547, 0.4818], ["O", 0.0891, 0.2315, 0.1315], ["Ti", 0.7004, 0.3603, 0.3164], ["O", 0.7771, 0.4346, 0.7759], ["N", 0.2081, 0.826, 0.7672], ["O", 0.4617, 0.8688, 0.6749], ["O", 0.6495, 0.3887, 0.1512], ["O", 0.4107, 0.5642, 0.4585], ["O", 0.4237, 0.4929, 0.1676], ["Ta", 0.8774, 0.1647, 0.3845], ["Ti", 0.2391, 0.3037, 0.5328], ["Ta", 0.1591, 0.9977, 0.3487], ["Ti", 0.6708, 0.7801, 0.1552], ["N", 0.5414, 0.4154, 0.3528], ["O", 0.8331, 0.5906, 0.9354], ["O", 0.5763, 0.9182, 0.2169], ["N", 0.6809, 0.0595, 0.0494], ["O", 0.592, 0.118, 0.6323], ["Ta", 0.4816, 0.594, 0.3061], ["Ti", 0.7582, 0.9021, 0.4416], ["O", 0.0545, 0.4989, 0.9741], ["N", 0.1532, 0.9087, 0.489], ["O", 0.7456, 0.2836, 0.4619], ["N", 0.3151, 0.2787, 0.2505], ["O", 0.0208, 0.7115, 0.0402], ["Ti", 0.7361, 0.0714, 0.6608], ["O", 0.7178, 0.678, 0.728], ["Ti", 0.1424, 0.9436, 0.6592], ["O", 0.0558, 0.8444, 0.2967], ["Ti", 0.3401, 0.1932, 0.8949], ["N", 0.606, 0.535, 0.9521], ["Ti", 0.0101, 0.2106, 0.675], ["Ti", 0.8436, 0.7807, 0.6624], ["O", 0.1677, 0.2639, 0.6649], ["O", 0.1266, 0.5162, 0.7572], ["O", 0.1619, 0.4067, 0.433], ["N", 0.9155, 0.1334, 0.9502], ["Ti", 0.148, 0.3379, 0.2518], ["Ti", 0.4414, 0.0258, 0.6407], ["O", 0.4562, 0.0984, 0.8221], ["O", 0.1935, 0.1134, 0.9281], ["O", 0.7099, 0.0394, 0.8257], ["O", 0.2119, 0.1544, 0.4263], ["Ti", 0.8076, 0.6549, 0.3332], ["O", 0.9689, 0.9371, 0.0359], ["O", 0.8065, 0.4834, 0.3561], ["O", 0.4068, 0.268, 0.4905], ["O", 0.0094, 0.085, 0.3178], ["O", 0.8256, 0.0564, 0.5129], ["O", 0.5311, 0.6874, 0.1351], ["N", 0.2938, 0.5639, 0.9541], ["O", 0.337, 0.4199, 0.6205], ["O", 0.7669, 0.6249, 0.1599], ["Ti", 0.9674, 0.4935, 0.846], ["O", 0.8493, 0.3837, 0.0014], ["O", 0.7481, 0.9032, 0.6296], ["Ti", 0.7789, 0.3666, 0.6133], ["Ti", 0.6623, 0.0842, 0.2125], ["Ti", 0.1153, 0.6838, 0.6933], ["N", 0.9067, 0.4576, 0.5727], ["O", 0.9836, 0.3359, 0.3256], ["O", 0.8215, 0.219, 0.6978], ["O", 0.6141, 0.4471, 0.6205], ["O", 0.9787, 0.2228, 0.5201], ["O", 0.7573, 0.8213, 0.0223], ["Ta", 0.2992, 0.4929, 0.7823], ["Ti", 0.0332, 0.7656, 0.4635], ["Ti", 0.0917, 0.8343, 0.1384], ["Ti", 0.8966, 0.7364, 0.9361], ["O", 0.969, 0.662, 0.79], ["N", 0.5361, 0.1863, 0.2642], ["O", 0.2842, 0.0485, 0.664], ["O", 0.634, 0.6433, 0.3515], ["N", 0.0139, 0.813, 0.6329], ["N", 0.4611, 0.5891, 0.7865], ["O", 0.1622, 0.478, 0.188], ["O", 0.6028, 0.8776, 0.4443], ["O", 0.6665, 0.2644, 0.8915], ["Ti", 0.5855, 0.14, 0.9336], ["Ta", 0.0693, 0.096, 0.0366], ["Ta", 0.6377, 0.5464, 0.779], ["Ti", 0.4786, 0.431, 0.5109], ["N", 0.3288, 0.9937, 0.2917], ["O", 0.7816, 0.2202, 0.2463], ["O", 0.2176, 0.734, 0.1354], ["O", 0.0297, 0.0575, 0.7051], ["N", 0.4491, 0.2271, 0.0203], ["O", 0.9791, 0.6226, 0.3393], ["Ti", 0.1653, 0.5868, 0.0665], ["Ta", 0.3728, 0.7646, 0.7672], ["O", 0.8648, 0.8619, 0.8305], ["O", 0.152, 0.9911, 0.1474], ["Ta", 0.4649, 0.325, 0.1713], ["O", 0.7713, 0.025, 0.319], ["Ti", 0.4563, 0.6263, 0.9816], ["Ti", 0.4649, 0.8955, 0.3449], ["O", 0.444, 0.0308, 0.4752], ["O", 0.4352, 0.7791, 0.9242], ["O", 0.7797, 0.8111, 0.2802], ["O", 0.2839, 0.6397, 0.6749]]}, "notes_on_the_results": {"why_null": "Values of dielectric_dependent_pbe0_with_vibrations that aren't known to be sound are left out."}, "run_times": ["r²SCAN and HSE06 on the channel's crystal in our DFT code (8 atoms): 64 s on 16 vCPUs (AMD EPYC).", "melt and quench of the insulator on the channel with PET-MAD, 10 runs (256 atoms): 622 to 1,309 s each on 16 vCPUs (AMD EPYC, Intel Xeon).", "r²SCAN relaxation of the stack in our DFT code, 10 runs (256 atoms): 350 to 679 s each on 16 vCPUs (AMD EPYC, Intel Xeon).", "melt, quench and vibrations of the glass with PET-MAD, on its energy's gradient, 6 runs (109 atoms): 3,675 to 4,419 s each on 4 vCPUs (AMD EPYC).", "r²SCAN relaxation of the glass in our DFT code, 6 runs (109 atoms): 153 to 516 s each on 16 vCPUs (AMD EPYC, Intel Xeon).", "levels of the glass in our DFT code, once with HSE06 and twice with dielectric-dependent PBE0, 6 runs (109 atoms): 297 to 868 s each on 16 vCPUs (AMD EPYC, Intel Xeon)."]}